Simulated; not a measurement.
{"formula": "Sc3Hf5P8", "space_group": "R-3m", "property": "plasma frequency and Fermi velocity", "method": {"name": "r²SCAN", "program": "The DFT code and BoltzTraP2 26.3.1", "known_error": "In our tests on 28 metals, its plasma frequencies missed the measured ones by 13% in the median and were mostly too high, most of all in the magnets Fe and FeSn, at 1.7 and 2.6 times the measured."}, "notes": ["BoltzTraP2 interpolated the bands from 11726 irreducible k-points. The sums over the Fermi surface are at 300 K, without spin–orbit coupling. The plasma frequency is Drude's, unscreened. All electrons are taken to have one mean free path λ, which isn't calculated. Correlations that make electrons heavier are left out."], "structure": {"cell": {"a": 7.421, "c": 18.223}, "sites": [["Sc", "9d", 0.5, 0, 0.5], ["Hf", "3a", 0, 0, 0], ["Hf", "3b", 0, 0, 0.5], ["Hf", "9e", 0.5, 0, 0], ["P", "6c", 0, 0, 0.2508], ["P", "18h", 0.1662, 0.8338, 0.5838]], "relaxed_in": "r²SCAN", "starting_structure": "a calculated one from the Alexandria database"}, "values": {"plasma_frequency_eV": 5.17, "rms_fermi_velocity_1e5_m_per_s": 7.22, "resistivity_times_mean_free_path_1e-16_ohm_m2": 14.1, "lowest_plasma_frequency_eV": 5.03, "highest_plasma_frequency_eV": 5.24, "resistivity_times_mean_free_path_along_best_axis_1e-16_ohm_m2": 13.7, "resistivity_times_mean_free_path_along_worst_axis_1e-16_ohm_m2": 14.8}, "ground_state": {"method": "r²SCAN", "program": "dft", "energy_above_hull_meV_per_atom": 20, "magnetic_order": "none"}, "notes_on_the_results": {"notes": ["The plasma frequency is 5.24 eV in the ab plane and 5.03 along c, with a root mean square of 5.17. On their own k-mesh, these sums have 0.36 states per eV and atom at the Fermi level.", "The resistivity times λ is 13.7 × 10⁻¹⁶ Ω m² in the ab plane and 14.8 along c, with a harmonic mean of 14.1."]}, "run_times": {"this_property": ["r²SCAN single point with band energies, 25 runs (16 atoms, 196 k-points): from 13 s (bands at 40 k-points) to 83 s (bands at 1,303 k-points) on 16 vCPUs (AMD EPYC), summing to 23 min.", "BoltzTraP2, band interpolation and Boltzmann transport, 5 runs (16 atoms, 8 bands): from 7 s (85 irreducible k-points) to 21 s (1,469 irreducible k-points) on 4 vCPUs (AMD EPYC), summing to 55 s.", "BoltzTraP2, band interpolation and Boltzmann transport, 2 runs (16 atoms, 8 bands): 63 s (4,237 irreducible k-points) and 8.8 min (11,726 irreducible k-points) on 32 vCPUs (AMD EPYC).", "Together these used 11 vCPU-hours."]}}